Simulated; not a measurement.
{"formula": "Pd8Ag2Al", "space_group": "C2/m", "property": "optical response and colour of a metal", "method": {"name": "r²SCAN", "program": "dft", "known_error": "In our tests on 21 metals, its reflectance near 633 nm missed the measured one by 4 percentage points in the median, but by 19 to 28 in copper, TiN and AuAl₂, and in an earlier test by 38 in VN."}, "notes": ["The spectrum is that of independent particles, without local fields or spin–orbit coupling. The free electrons' damping isn't calculated, but taken as 0.1 eV. The transitions between bands are smeared by 0.1 eV, and their lifetimes, which would smooth peaks and dips, are left out.", "A reflectance is a flat surface's at normal incidence, and the colour is that of its mirror reflection in daylight. They and ε are means over polarisations. The film is free-standing and has that mean ε, and the sunlight is AM1.5G. The sphere is far smaller than the wavelength, and a value for a range is a mean over photon energy.", "The lowest plasmon is taken as the first energy at which ε₁ rises through zero with an ε₂ under 2, or under 5 if that zero is sharp."], "values": {"unscreened_plasma_energy_of_free_electrons_eV": 4.19, "least_unscreened_plasma_energy_over_polarisations_eV": 3.6, "polarisation_of_plasmon_and_onset": "in the direction in which the crystal conducts best", "lowest_plasmon_eV": null, "interband_onset_eV": null, "reflectance_percent": {"450 nm": 57, "550 nm": 62, "633 nm": 65, "650 nm": 65}, "permittivity_at_633_nm": {"ε1": -9.6, "ε2": 20}, "interband_ε2": {"0.5 eV": 78, "0.75 eV": 58, "1 eV": 46, "1.25 eV": 36, "1.5 eV": 28, "2 eV": 19, "3 eV": 11, "5 eV": 5.1}, "plasmonic_quality_−ε1/ε2_at_633_nm": 0.49, "colour_CIELAB": {"L*": 83, "a*": 0, "b*": 4, "C*": 4}, "sunlight_absorbed_by_an_opaque_piece_percent": 33, "daylight_through_a_10_nm_film_percent": 25, "width_of_hyperbolic_range_eV": 0.0, "absorption_of_a_small_sphere_in_water_um2_per_um3": {"400 to 700 nm": 18, "700 to 1350 nm": 4.1}, "mean_interband_ε2_from_800_to_2500_nm": 47}, "structure": {"cell": {"a": 14.107, "b": 3.94, "c": 6.244, "beta": 106.05}, "sites": [["Pd", "4i", 0.0868, 0, 0.4403], ["Pd", "4i", 0.1776, 0, 0.9077], ["Pd", "4i", 0.3691, 0, 0.8298], ["Pd", "4i", 0.4556, 0, 0.2719], ["Ag", "4i", 0.2736, 0, 0.3632], ["Al", "2a", 0, 0, 0]], "relaxed_in": "r²SCAN", "starting_structure": "a calculated one from the Alexandria database"}, "ground_state": {"method": "r²SCAN", "program": "dft", "energy_above_hull_meV_per_atom": 17, "magnetic_order": "none"}, "notes_on_the_results": {"notes": ["The free electrons' plasma energy is 4.19 eV (4.7 at 49° from c, 4.2 along b and 3.6 at 33° from a). The plasmon is given for light polarised in the direction in which the crystal conducts best. That polarisation's ε₁ first rises through zero at 7.06 eV, but with an ε₂ of 2.5 that is too damped to count as a plasmon. With such a loss a zero counts only if its width is under a fifth of its energy, and this one's width is 4.11 eV. That polarisation has no plasmon up to 24 eV.", "For light polarised in the direction in which the crystal conducts best, the ε₂ of the transitions between bands is already over 1 at 0.3 eV, the lowest energy that is looked at, so no onset is given.", "At 633 nm, depending on the polarisation, the reflectance runs from 63 to 67%, a contrast of 5 points by the unrounded values.", "The absorption of a small sphere of it in water has no strong, clear peak between 0.5 and 5 eV, but rises to 95 μm² per μm³ by 5 eV. The sphere's plasmon needs ε₁ near −3.5 and a small ε₂.", "From 7.06 eV to 7.17 eV, ε₁ is negative for one polarisation and positive for another. But to count as hyperbolic it has to be larger in size than ε₂ in both, and no such range is 0.05 eV wide. Within that stretch it comes nearest at 7.12 eV, where ε is −0.06 + 2.5i along b and 0.07 + 2.5i at 33° from c."]}, "run_times": {"this_property": ["r²SCAN single point with independent-particle optics (11 atoms, 392 k-points, 196-point k-mesh for the optics, 185 bands, k·p interpolation between the k-points): 1.8 min on 16 vCPUs (Intel Xeon)."]}}